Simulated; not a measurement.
{"material": "amorphous HfAl₂O₅", "defect": "S in place of O", "method": "These results are calculated by density functional theory, in the hybrid HSE06 unless a key names another functional. The film is modelled by 6 periodic cells, with no surface, which were chosen from 8 for a low energy and a wide gap. First the learned potential PET-MAD-S 1.6 quenched them from the melt at about 70 K/ps, with springs to keep hot anions from pairing. r²SCAN then aged each by keeping whichever of over 100 local disturbances lowered it, and r²SCAN+rVV10 relaxed it to zero stress. Plain r²SCAN then relaxed its atoms once more. Each site is a random O atom of a cell. The film only relaxes about the defect, and isn't melted or annealed with it, so an impurity that was there during growth may be bonded otherwise. Our plane-wave PAW DFT code relaxed each charge at fixed volume and spin, first in r²SCAN (500 eV) from distorted starts and from the neighbouring charges' structures, and then in HSE06 (450 eV) from the best of those, at the k-point (¼, ¼, ¼), with Γ too for the band edges. Spin–orbit coupling and zero-point motion are left out. Charged cells have Kumagai and Oba's correction, and vertical levels that of Gake et al., both in our own code, with the film's dielectric constants from perturbation theory in r²SCAN, at Γ in one to three of its cells.", "known_error": "In our tests, mostly on vacancies, H and main-group guests in oxides and nitrides, a site's thermodynamic level in HSE06 moved by 0.05 eV in VASP at the same structures (root mean square), by 0.2 in a cell four times as large, and by 0.2 with 60% more starts, which moved a mean of six sites by 0.1. Most hardly moved, and a few by 1 eV or more. Those starts moved HSE06's vertical levels by 0.4 eV, and formation energies in both HSE06 and r²SCAN by 0.2, apart from two sites in Si₃N₄. Where we compared them, HSE06's gaps of such cells lay from about 1.5 eV under measured ones (SiO₂ and AlN) to about 1 over (Nb₂O₅), so whether a level near an edge is in a real film's gap isn't settled.", "check_against_measurements": "In HSE06, eleven vertical levels in amorphous oxides were 0.9 eV from measured absorption, photoemission and detrapping energies (root mean square), which misses our bar of 0.6, though an absorption also has the attraction that these leave out. The error in a change was 1.2 eV, against 2.1 for predicting none. HSE06's thermodynamic levels in two silicate glasses failed against redox potentials in melts: under 80% of pairs were in order, and changes were worse than predicting none. A melt compensates each charge and these cells don't, and the errors follow the defect's charge, by about 1 eV for each unit.", "definitions": "A level is the Fermi level at which two relaxed charges are equal in energy, whatever barrier lies between them. A vertical level keeps the atoms of its first charge, and has no attraction between electron and hole. Each method's edges are its own highest filled and lowest empty levels of the same cell with nothing added. They can be tail states, and they and the film's own traps can lie on the miscoordinated atoms that a fast quench leaves. U is the level at which a charge gains an electron less that at which it loses one. It is given only at sites where every carrier is on or beside the defect, so its mean needn't be the difference of the mean levels. A carrier counts as spread if under about half of it lies in a sphere of 15 atoms' volume. So small a cell can't hold a shallow, hydrogen-like state. A state with no unpaired electron is spin-restricted. Each method has its own state of each charge, which is the lowest that it found, except that one with a spread carrier has to be 0.7 eV lower to count, and one with a carrier trapped elsewhere 0.5 eV. Charges that weren't tried can be lower, as the film itself can trap further carriers. A bond is any contact within 0.45 Å of the covalent radii's sum that no third atom bridges at over 80°. Formation energies have the Fermi level at the method's own valence edge, and exchange atoms with orthorhombic S₈ and O₂ molecules. They leave out what the glass itself gained, where undoing the defect shows a gain. An atom's spin or share is that in its Voronoi cell.", "charges_tried": ["+2", "+1", "0", "−1"], "site": "1 of 6", "place_angstrom": [4.15, 0.7, 2.89], "bonds_of_the_O_that_was_there_in_r2scan": "Al at 1.74, Al at 1.76, Al at 1.85 Å", "the_host_cells_atoms_by_number_of_bonds_in_r2scan": {"Al": {"4": 7, "5": 19, "6": 2}, "Hf": {"5": 1, "6": 4, "7": 8, "8": 1}, "O": {"2": 2, "3": 48, "4": 20}}, "structure_before_relaxing_made_from_the_r2scan_host": {"lattice_angstrom": [[10.701, 0.429, -0.087], [0.432, 10.55, 0.058], [-0.091, 0.06, 11.03]], "positions_angstrom": {"Al1": [8.18, 1.33, 3.96], "Al2": [1.84, 8.14, 5.42], "Al3": [6.03, 7.65, 1.26], "Al4": [7.5, 6.1, 3.25], "Al5": [4.05, 1.26, 1.24], "Al6": [1.04, 1.0, 4.58], "Al7": [5.02, 3.07, 10.17], "Al8": [5.67, 1.06, 7.17], "Al9": [3.54, 5.79, 11.49], "Al10": [9.41, 4.62, 0.32], "Al11": [4.93, 4.91, 3.36], "Al12": [7.87, 7.43, 9.69], "Al13": [9.04, 1.75, 6.68], "Al14": [6.92, 3.25, 7.72], "Al15": [5.75, 8.58, 8.24], "Al16": [3.57, 0.97, 8.9], "Al17": [7.53, 7.32, 6.59], "Al18": [1.52, 2.68, 6.97], "Al19": [4.56, 9.72, 5.93], "Al20": [3.55, 9.8, 3.42], "Al21": [8.38, 9.15, 2.15], "Al22": [6.75, 5.09, 10.49], "Al23": [5.56, 7.41, 4.66], "Al24": [1.27, 4.99, 5.55], "Al25": [7.17, 3.0, 2.05], "Al26": [10.53, 2.21, 2.16], "Al27": [9.54, 9.46, 4.95], "Al28": [5.02, 1.67, 4.08], "Hf29": [1.59, 10.29, 7.63], "Hf30": [3.28, 8.94, -0.15], "Hf31": [6.68, 10.73, 10.71], "Hf32": [8.6, 4.65, 5.59], "Hf33": [10.26, 10.85, 10.45], "Hf34": [10.01, 4.77, 8.39], "Hf35": [0.98, 8.99, 2.26], "Hf36": [10.34, 6.63, 2.71], "Hf37": [1.98, 3.88, 2.41], "Hf38": [4.54, 4.37, 6.23], "Hf39": [2.85, 7.07, 8.22], "Hf40": [10.35, 7.93, 7.48], "Hf41": [1.39, 2.87, 10.62], "Hf42": [0.49, 6.99, 10.68], "O43": [7.77, 4.12, 0.75], "O44": [2.21, -0.12, 9.38], "O45": [5.91, 6.91, 2.87], "O46": [2.28, 8.47, 3.8], "O47": [3.92, 5.57, 7.66], "O48": [8.78, 2.19, 2.43], "O49": [4.36, 7.45, 0.81], "O50": [1.09, 3.23, 8.57], "O51": [11.25, 6.41, 8.71], "O52": [6.91, 9.18, 9.52], "O53": [6.84, 9.27, 1.28], "O54": [7.34, 1.5, 7.35], "O55": [7.25, 6.62, 4.98], "O56": [9.96, 6.26, 0.68], "O57": [0.4, 1.39, 6.24], "O58": [4.9, 4.82, 10.82], "O59": [1.22, 8.4, 8.51], "O60": [2.63, 2.28, 1.32], "O61": [0.47, 9.01, 6.15], "O62": [5.11, 2.75, 7.21], "O63": [5.61, 2.14, 0.77], "O64": [2.95, 10.68, 4.95], "O65": [8.56, 2.8, 5.08], "O66": [6.7, 4.52, 6.45], "O67": [4.6, 5.9, 4.83], "O68": [1.1, 2.42, 3.57], "O69": [1.18, 7.02, 1.69], "O70": [2.02, 4.62, 0.33], "O71": [8.42, 10.05, 3.61], "O72": [3.07, 8.68, 6.64], "O73": [6.48, 3.74, 9.33], "O74": [4.26, 8.16, 9.1], "O75": [5.04, 10.22, 7.71], "O76": [9.79, 9.53, 1.17], "O77": [8.03, 0.95, 10.65], "O78": [5.19, 0.65, 5.5], "O79": [3.66, 5.06, 2.17], "O80": [6.91, 6.78, 0.01], "O81": [4.58, 10.53, 11.15], "O82": [8.78, 3.42, 7.53], "O83": [1.17, 5.21, 3.82], "O84": [10.11, 3.74, 10.13], "O85": [3.32, 2.5, 9.88], "O86": [9.06, 6.25, 7.04], "O87": [5.36, 1.34, 9.22], "O88": [10.69, 4.52, 6.23], "O89": [0.11, 0.19, 3.27], "O90": [10.96, 1.52, 0.46], "O91": [6.58, 1.87, 3.36], "O92": [1.4, 6.61, 6.29], "O93": [8.47, 5.59, 9.7], "O94": [8.94, 0.54, 5.42], "O95": [8.76, 8.59, 6.32], "O96": [2.52, 6.86, 10.29], "O97": [2.85, 9.69, 1.76], "O98": [2.57, 1.3, 7.43], "O99": [10.47, 8.35, 3.78], "O100": [6.9, 7.16, 8.23], "O101": [4.43, 3.36, 4.22], "O102": [6.62, 4.52, 2.99], "O103": [9.51, 8.24, 9.44], "O104": [2.5, 3.84, 6.05], "O105": [8.4, 7.4, 2.43], "O106": [5.84, 8.25, 6.37], "O107": [10.1, 0.73, 8.36], "O108": [1.08, 8.97, 11.05], "O109": [10.76, 3.94, 1.51], "O110": [9.09, 5.32, 3.73], "O111": [4.79, 8.92, 4.29], "S112": [4.15, 0.7, 2.89]}}, "gap_in_hse06_ev": 5.98, "gap_in_r2scan_ev": 4.72, "levels": [{"charges": "+2/+1", "above_valence_edge_in_hse06_ev": 2.68, "below_conduction_edge_in_hse06_ev": 3.3, "above_valence_edge_in_r2scan_ev": 1.62}, {"charges": "+1/0", "above_valence_edge_in_hse06_ev": 2.0, "below_conduction_edge_in_hse06_ev": 3.98, "above_valence_edge_in_r2scan_ev": 1.24}, {"charges": "0/−1", "above_valence_edge_in_hse06_ev": 5.22, "below_conduction_edge_in_hse06_ev": 0.76, "above_valence_edge_in_r2scan_ev": 4.37, "notes_on_hse06": ["Here a carrier lies mainly on the film's atoms beyond the defect's first neighbours at charge −1, in a trap that the film has anyway or that the defect made."]}, {"charges": "+2/0", "above_valence_edge_in_hse06_ev": 2.34, "below_conduction_edge_in_hse06_ev": 3.64, "above_valence_edge_in_r2scan_ev": 1.43}], "vertical_levels": [{"from_charge": "+2", "to_charge": "+1", "above_valence_edge_in_hse06_ev": 5.39, "below_conduction_edge_in_hse06_ev": 0.59}, {"from_charge": "+1", "to_charge": "+2", "above_valence_edge_in_hse06_ev": -0.4, "below_conduction_edge_in_hse06_ev": 6.38, "notes_on_hse06": ["Here it lies within the valence band."]}, {"from_charge": "+1", "to_charge": "0", "above_valence_edge_in_hse06_ev": 3.3, "below_conduction_edge_in_hse06_ev": 2.68}, {"from_charge": "0", "to_charge": "+1", "above_valence_edge_in_hse06_ev": 0.76, "below_conduction_edge_in_hse06_ev": 5.22}], "u_by_charge_in_hse06_ev": {"+1": -0.67}, "states_in_hse06": [{"charge": "+2", "unpaired_electrons": 0, "carriers": "on or beside the defect", "lowest_of_the_charges_tried_at_fermi_levels": "below 2.34 eV", "formation_energy_in_r2scan_ev": 2.16, "correction_included_in_hse06_ev": 0.73, "bonds_of_the_added_S": "O at 1.70, Al at 2.33, Al at 2.34 Å", "new_bonds_between_anions": ["O91–S112 at 1.70 Å"], "other_minima": [{"uncorrected_energy_over_this_in_hse06_ev": 0.09, "unpaired_electrons": 0}], "unpaired_electrons_tried_in_either_method": [0, 2], "starts": {"HSE06": 2, "r²SCAN": 16}, "largest_force_ev_per_angstrom": 0.046, "relaxed_positions_of_atoms_that_moved_over_0.15_angstrom": {"Al1": [8.02, 1.4, 4.01], "Al5": [4.04, 1.56, 0.86], "Al6": [1.12, 1.19, 4.43], "Al7": [5.1, 3.15, 10.03], "Al8": [5.55, 1.08, 7.31], "Al13": [8.95, 1.49, 7.06], "Al15": [5.73, 8.45, 8.33], "Al16": [3.59, 0.86, 9.18], "Al18": [1.81, 2.6, 7.06], "Al19": [4.77, 9.57, 6.06], "Al25": [7.05, 3.08, 1.85], "Al26": [10.35, 2.23, 2.14], "Al27": [9.53, 9.6, 5.03], "Al28": [4.44, 1.66, 4.35], "Hf39": [2.71, 6.88, 8.35], "Hf41": [1.26, 2.81, 10.68], "O44": [2.07, -0.07, 9.49], "O46": [2.19, 8.7, 3.91], "O48": [8.55, 2.15, 2.4], "O53": [6.98, 9.18, 1.14], "O54": [7.26, 1.43, 7.47], "O57": [0.84, 1.32, 6.18], "O58": [4.9, 4.87, 10.67], "O60": [2.58, 2.25, 1.52], "O63": [5.71, 2.37, 0.63], "O64": [3.27, 11.3, 4.26], "O65": [7.92, 2.94, 4.85], "O66": [6.73, 4.69, 6.54], "O68": [0.78, 2.64, 3.57], "O71": [8.35, 10.15, 3.69], "O72": [3.02, 9.08, 6.47], "O75": [5.17, 10.08, 7.81], "O81": [4.56, 10.58, 10.95], "O82": [8.82, 3.32, 7.39], "O85": [3.37, 2.41, 10.21], "O91": [6.15, 1.77, 3.27], "O94": [9.0, 0.77, 5.45], "O98": [2.84, 1.28, 7.61], "O99": [10.41, 8.51, 3.78], "O101": [4.29, 3.4, 4.26], "O102": [6.52, 4.5, 2.87], "O109": [10.72, 3.85, 1.34], "S112": [5.3, 0.51, 2.51]}}, {"charge": "+1", "unpaired_electrons": 1, "carriers": "on or beside the defect", "formation_energy_in_r2scan_ev": 3.77, "correction_included_in_hse06_ev": 0.24, "bonds_of_the_added_S": "Al at 2.24, Al at 2.24, Al at 2.38 Å", "atoms_with_most_spin": [{"atom": "S112", "spin": 0.75}], "unpaired_electrons_tried_in_either_method": [1], "starts": {"HSE06": 2, "r²SCAN": 21}, "largest_force_ev_per_angstrom": 0.026, "relaxed_positions_of_atoms_that_moved_over_0.15_angstrom": {"Al2": [2.0, 8.3, 5.41], "Al3": [6.14, 7.74, 1.33], "Al5": [4.0, 1.48, 0.7], "Al7": [5.11, 3.06, 9.98], "Al9": [3.33, 5.4, 11.41], "Al10": [9.13, 4.77, 0.18], "Al13": [9.13, 1.59, 6.82], "Al16": [3.58, 0.85, 8.99], "Al20": [3.74, 8.85, 2.82], "Al22": [6.6, 5.18, 10.39], "Al25": [7.02, 3.0, 1.97], "Al26": [10.26, 1.96, 1.85], "Al28": [4.99, 1.87, 4.29], "Hf33": [10.24, 10.55, 10.22], "Hf37": [2.02, 3.6, 2.77], "Hf41": [1.23, 2.79, 10.72], "Hf42": [0.58, 6.76, 10.78], "O43": [7.59, 4.18, 0.67], "O46": [2.27, 8.29, 3.69], "O47": [4.1, 5.6, 7.79], "O48": [8.57, 2.06, 2.25], "O49": [4.42, 8.08, 1.3], "O50": [1.02, 3.13, 8.66], "O56": [10.0, 6.1, 0.83], "O58": [4.81, 4.76, 10.7], "O62": [5.18, 2.77, 7.06], "O63": [5.7, 2.17, 0.6], "O64": [2.59, 10.26, 5.46], "O65": [8.5, 2.85, 4.88], "O68": [1.85, 2.33, 4.19], "O70": [1.8, 4.63, 0.15], "O72": [3.24, 8.41, 6.72], "O73": [6.49, 3.84, 9.19], "O77": [8.09, 0.85, 10.4], "O78": [5.03, 0.65, 5.52], "O80": [6.76, 6.84, -0.05], "O81": [4.56, 10.57, 10.82], "O84": [10.03, 3.83, 10.24], "O85": [3.37, 2.39, 10.08], "O89": [0.17, 0.37, 3.2], "O90": [10.85, 1.37, 0.25], "O94": [9.05, 0.62, 5.35], "O96": [2.68, 6.85, 10.48], "O97": [2.69, 9.75, 1.64], "O99": [10.36, 8.46, 3.7], "O101": [4.37, 3.51, 4.25], "O104": [2.56, 3.99, 6.29], "O107": [10.03, 0.6, 8.19], "O108": [1.03, 8.79, 11.04], "O109": [10.98, 3.57, 1.76], "O111": [4.69, 8.78, 4.31], "S112": [4.24, 0.49, 2.69]}}, {"charge": "0", "unpaired_electrons": 0, "lowest_of_the_charges_tried_at_fermi_levels": "above 2.34 eV and below 5.22 eV", "formation_energy_in_r2scan_ev": 5.01, "bonds_of_the_added_S": "Al at 2.17, Al at 2.17, Al at 2.25 Å", "other_minima": [{"uncorrected_energy_over_this_in_hse06_ev": 0.12, "unpaired_electrons": 0}], "unpaired_electrons_tried_in_either_method": [0], "starts": {"HSE06": 2, "r²SCAN": 15}, "largest_force_ev_per_angstrom": 0.036, "relaxed_positions_of_atoms_that_moved_over_0.15_angstrom": {"Al2": [2.0, 8.32, 5.4], "Al5": [4.0, 1.41, 0.8], "Al6": [1.02, 0.89, 4.7], "Al7": [5.08, 3.04, 10.01], "Al9": [3.31, 5.41, 11.41], "Al10": [9.12, 4.77, 0.17], "Al16": [3.57, 0.84, 9.01], "Al20": [3.73, 9.0, 2.82], "Al22": [6.57, 5.16, 10.4], "Al26": [10.29, 1.97, 1.86], "Al28": [5.01, 1.79, 4.19], "Hf33": [10.23, 10.58, 10.21], "Hf37": [2.07, 3.57, 2.83], "Hf41": [1.26, 2.8, 10.74], "Hf42": [0.56, 6.75, 10.77], "O43": [7.59, 4.17, 0.68], "O44": [2.04, -0.1, 9.39], "O46": [2.25, 8.36, 3.67], "O47": [4.1, 5.62, 7.73], "O48": [8.6, 2.09, 2.27], "O49": [4.37, 8.09, 1.31], "O50": [1.02, 3.13, 8.66], "O53": [6.98, 9.28, 1.17], "O56": [9.99, 6.09, 0.82], "O58": [4.79, 4.76, 10.71], "O63": [5.7, 2.17, 0.61], "O64": [2.56, 10.26, 5.48], "O68": [1.81, 2.33, 4.24], "O70": [1.8, 4.66, 0.12], "O72": [3.24, 8.41, 6.73], "O73": [6.47, 3.84, 9.21], "O77": [8.07, 0.85, 10.4], "O78": [4.99, 0.67, 5.53], "O80": [6.73, 6.82, -0.05], "O81": [4.54, 10.56, 10.8], "O84": [10.04, 3.84, 10.26], "O85": [3.36, 2.37, 10.09], "O89": [0.16, 0.37, 3.2], "O90": [10.84, 1.39, 0.25], "O91": [6.58, 2.07, 3.53], "O96": [2.67, 6.85, 10.47], "O97": [2.62, 9.75, 1.57], "O101": [4.32, 3.45, 4.17], "O104": [2.55, 3.98, 6.28], "O107": [10.01, 0.61, 8.19], "O108": [0.98, 8.77, 11.0], "O109": [11.02, 3.57, 1.78], "O111": [4.61, 8.75, 4.36], "S112": [4.48, 0.36, 2.65]}}, {"charge": "−1", "unpaired_electrons": 1, "carriers": "some trapped elsewhere in the film", "lowest_of_the_charges_tried_at_fermi_levels": "above 5.22 eV", "formation_energy_in_r2scan_ev": 9.38, "correction_included_in_hse06_ev": 0.02, "bonds_of_the_added_S": "Al at 2.17, Al at 2.19, Al at 2.22 Å", "atoms_with_most_spin": [{"atom": "Hf37", "spin": 0.44, "from_the_added_atom_angstrom": 4.5, "bonds": "O at 2.08, O at 2.09, O at 2.12, O at 2.15, O at 2.17, O at 2.28 Å"}, {"atom": "Hf36", "spin": 0.24, "from_the_added_atom_angstrom": 6.9, "bonds": "O at 2.05, O at 2.08, O at 2.09, O at 2.10, O at 2.11, O at 2.15 Å"}], "other_minima": [{"uncorrected_energy_over_this_in_hse06_ev": 0.14, "unpaired_electrons": 1}, {"uncorrected_energy_over_this_in_hse06_ev": 0.29, "unpaired_electrons": 1}, {"uncorrected_energy_over_this_in_hse06_ev": 0.81, "unpaired_electrons": 1}], "unpaired_electrons_tried_in_either_method": [1], "starts": {"HSE06": 5, "r²SCAN": 21}, "largest_force_ev_per_angstrom": 0.026, "relaxed_positions_of_atoms_that_moved_over_0.15_angstrom": {"Al5": [3.91, 1.48, 0.79], "Al7": [5.07, 3.06, 10.02], "Al16": [3.57, 0.78, 9.04], "Al18": [1.65, 2.62, 7.05], "Al20": [3.46, 9.63, 3.43], "Al25": [7.34, 3.15, 2.19], "Al28": [5.16, 1.8, 4.18], "Hf37": [1.84, 4.02, 2.43], "O44": [2.04, -0.16, 9.38], "O45": [5.95, 7.05, 2.9], "O60": [2.46, 2.28, 1.33], "O63": [5.61, 2.13, 0.52], "O81": [4.48, 10.52, 10.84], "O83": [1.24, 5.3, 3.97], "O85": [3.33, 2.35, 10.06], "O91": [6.72, 2.09, 3.5], "O109": [10.75, 3.79, 1.31], "O111": [4.66, 8.86, 4.43], "S112": [4.61, 0.43, 2.59]}}]}